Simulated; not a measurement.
{"material": "amorphous SiO₂/largely crystalline HfO₂ with an oxide layer of 50% Po and 50% Th", "family": "dipole layers between amorphous silica and largely crystalline hafnia", "design": {"dopant": "Th", "codopant": "Po", "share": 50}, "added_cations_1e14_per_cm2": {"Po": 3.63, "Th": 3.63}, "method": "Learned potentials made this structure. NEP89 quenched the two films, and PET-MAD relaxed them, and then, with every mass set to 25 u, melted the middle of the stack at 5000 K, held it at 3200 K for 4.5 ps, cooled it to 1400 K in 9 ps and then to 100 K, and relaxed it. r²SCAN at 500 eV (PAW, Γ point, dipole correction) then relaxed it for up to 12 steps, towards 0.12 eV/Å. Atoms tagged 0 stayed where the potentials put them, and those tagged 2 moved as one body. The undoped stacks' and crystalline oxides' values were calculated beforehand in the DFT code, with the same PAW files. A threshold shift is the vacuum step of a blank, which is the same stack with a layer of HfO₂, less this stack's.", "check_against_measurements": "This method missed its check: for six elements, differences between mean shifts were 0.32 V off, where 0.25 was allowed and predicting no change gives 0.44. That supports a large change's direction, and not its size. The other quantities are unchecked. No measured shift was compared for Po. No measured shift was compared for Th.", "limits": "There is no silicon channel, gate metal or fixed charge, and the layer was put at the interface by hand. The potentials have no explicit long-range electrostatics. PET-MAD's energies favour large dipoles more than r²SCAN's do, so it probably exaggerates differences between layers. The slab's free faces can set its gap. The melt's height is fixed by an assumed volume for each oxide, which the added thickness mostly repeats.", "note": "This is one small glass. Its step scatters from glass to glass by 0.6 to 1.2 V, depending on the layer, so only the mean of many is a prediction. A state's shares are as the DFT code divides it among the atoms, and another division would give other shares.", "zero_of_the_shifts": "The blank only adds HfO₂ to HfO₂, which should shift nothing, yet its vacuum step lies 0.26 ± 0.05 V from that of the stack with no layer, for an unknown cause. So the zero of these shifts is unsure by about that much, and those from the blank were mostly more negative than the measured ones.", "threshold_shift_of_all_cells_V": {"mean": -0.834, "standard_error": 0.07, "cells": 127, "mean_from_the_stack_with_no_layer": -0.569}, "r2SCAN": {"vacuum_step_hafnia_less_silica_eV": -0.106, "slab_gap_eV": 2.867, "highest_filled_state_shares": {"Si": 0.0, "O": 0.94, "Hf": 0.04, "Po": 0.0, "Th": 0.01}, "lowest_empty_state_shares": {"Si": 0.03, "O": 0.44, "Hf": 0.01, "Po": 0.51, "Th": 0.0}, "threshold_shift_V": -1.5, "largest_force_left_eV_per_angstrom": 0.307, "dopants": {"Po": {"effective_coordination_number": 3.65, "oxygen_bond_angstrom": 2.057, "share_of_its_oxygens_on_Si": 0.47, "share_of_its_oxygens_on_Hf": 0.4}, "Th": {"effective_coordination_number": 5.71, "oxygen_bond_angstrom": 2.344, "share_of_its_oxygens_on_Si": 0.28, "share_of_its_oxygens_on_Hf": 0.76}}, "Si_O_Si_bridges": 41, "oxygens_on_one_Si": 14, "O_O_bonds": 0}, "structure_from_the_learned_potentials": {"cell_angstrom": [10.5, 10.5, 30.0], "elements": "Si Si O O Si O O Si O Si Si Si O O O O Si Si O O O O Si O O O O O Si O Si O O O O O Si O Si O Si O O O O O O O O O Si O Si Si Si Si O Si O O O O O Si Si O O O O O O Si O Hf O Hf O O O O O O O O O Hf O Hf Hf O O O O O O Hf Hf O Hf Hf O O O O O O Hf Hf O Hf Hf Hf O O Hf O Hf O O Hf O Hf O O Hf Hf O Hf O O O O O O Hf O O O O Hf O Hf O O O O Po O Po O O Po O O O Th Th O Th O Po O O O O Th O O", "tags": "011000010001101000101101010110100101011010111000000101110001111011010101222121111121211212211212111121122221112122212222222212112221112211221111111111111111111111111111", "positions_angstrom": [[4.136, 7.156, 6.473], [7.181, 9.411, 12.232], [7.391, 2.64, 11.257], [8.192, 3.64, 8.791], [0.783, 10.255, 6.125], [3.46, 0.611, 9.157], [5.888, 6.121, 8.692], [1.89, 7.024, 14.07], [10.328, 5.417, 8.07], [1.398, 2.364, 6.618], [1.23, 7.497, 6.044], [9.553, 5.022, 12.576], [6.94, 8.85, 13.742], [1.045, 3.868, 6.194], [2.569, 2.76, 10.236], [9.166, 0.664, 8.99], [3.33, 0.616, 7.55], [4.938, 7.411, 9.088], [1.698, 5.457, 14.647], [4.761, 0.127, 7.01], [9.592, 10.049, 14.457], [0.546, 4.354, 12.454], [5.347, 4.935, 7.67], [1.069, 0.676, 10.253], [4.253, 4.158, 8.579], [4.12, 7.885, 17.4], [7.31, 9.97, 7.226], [1.466, 6.603, 9.954], [9.392, 7.774, 11.302], [4.71, 5.647, 6.354], [8.498, 3.422, 10.373], [0.608, 2.029, 8.0], [0.932, 1.259, 5.49], [10.356, 9.038, 11.682], [3.703, 7.352, 8.032], [5.005, 3.173, 10.893], [5.804, 9.42, 7.294], [9.728, 6.656, 12.42], [3.164, 9.155, 17.596], [8.168, 1.87, 6.844], [10.466, 1.518, 9.387], [9.794, 10.191, 6.721], [4.262, 9.666, 13.75], [3.262, 0.573, 11.759], [4.102, 7.391, 10.509], [0.265, 6.257, 5.601], [1.03, 7.616, 7.674], [5.348, 8.243, 6.226], [2.071, 10.156, 7.143], [5.714, 8.797, 8.798], [7.937, 3.423, 7.218], [9.912, 2.597, 10.437], [8.584, 0.428, 7.468], [2.624, 1.149, 10.395], [3.792, 3.831, 10.109], [2.721, 6.58, 10.957], [6.418, 3.913, 7.041], [10.377, 4.962, 6.508], [2.784, 7.264, 5.616], [3.321, 7.3, 14.833], [2.288, 7.044, 12.461], [6.039, 3.942, 13.286], [8.786, 4.452, 13.846], [0.256, 6.779, 8.839], [6.015, 2.863, 12.116], [3.18, 9.532, 19.211], [2.973, 2.084, 6.92], [8.786, 4.801, 11.129], [0.846, 8.879, 5.274], [3.263, 5.058, 11.018], [8.918, 4.305, 6.263], [4.663, 0.134, 12.513], [3.564, 0.445, 24.662], [10.184, 7.443, 23.198], [6.05, 2.194, 22.898], [8.688, 5.488, 20.585], [6.048, 5.692, 22.906], [4.68, 7.491, 21.04], [7.296, 2.566, 18.598], [0.752, 2.212, 14.398], [0.795, 8.018, 14.634], [5.722, 9.78, 11.588], [0.799, 9.191, 22.906], [10.041, 3.88, 20.988], [0.797, 5.694, 22.912], [8.758, 9.222, 20.571], [0.257, 0.489, 16.815], [2.271, 2.194, 24.29], [6.028, 4.102, 19.155], [8.813, 3.942, 24.667], [8.774, 2.198, 22.703], [7.988, 0.395, 19.535], [1.571, 8.624, 17.361], [3.526, 2.2, 22.706], [7.463, 3.835, 20.736], [10.184, 3.943, 23.195], [3.719, 2.284, 20.633], [1.91, 2.496, 17.964], [0.94, 3.936, 19.206], [8.618, 2.189, 20.332], [6.049, 9.192, 22.903], [5.713, 10.024, 18.258], [9.921, 0.476, 21.058], [3.525, 9.191, 22.71], [3.562, 3.943, 24.665], [8.771, 5.692, 22.71], [2.27, 5.692, 24.295], [3.956, 2.006, 16.925], [4.524, 2.502, 18.797], [5.132, 9.299, 20.047], [2.27, 9.192, 24.294], [7.174, 0.669, 17.59], [8.813, 0.446, 24.657], [8.811, 7.443, 24.669], [7.519, 9.191, 24.291], [7.033, 8.47, 19.978], [10.187, 0.443, 23.19], [6.372, 3.942, 24.716], [3.521, 5.692, 22.709], [7.521, 2.194, 24.287], [3.561, 7.442, 24.663], [4.937, 0.444, 23.192], [6.374, 0.445, 24.716], [1.121, 3.941, 24.722], [0.579, 7.125, 18.676], [7.519, 5.692, 24.293], [9.982, 5.45, 19.026], [3.473, 5.895, 20.605], [1.124, 0.444, 24.716], [1.121, 7.445, 24.726], [6.371, 7.444, 24.719], [7.949, 5.389, 16.463], [4.906, 0.544, 21.031], [9.583, 7.331, 21.018], [4.933, 3.943, 23.191], [8.773, 9.189, 22.708], [4.872, 4.005, 21.026], [4.446, 5.54, 18.912], [0.799, 2.195, 22.903], [4.934, 7.441, 23.193], [2.022, 1.376, 20.6], [10.257, 9.07, 16.109], [7.238, 5.817, 19.139], [1.888, 6.93, 20.13], [7.831, 8.227, 11.344], [8.249, 9.519, 16.844], [5.15, 7.712, 13.788], [3.199, 3.375, 15.582], [2.071, 3.65, 13.691], [8.125, 0.234, 12.199], [1.712, 5.433, 17.876], [10.081, 0.278, 12.724], [5.459, 1.5, 12.857], [9.577, 7.42, 9.712], [8.481, 1.996, 16.085], [7.067, 3.8, 15.346], [7.428, 7.277, 17.319], [2.404, 4.039, 20.476], [3.683, 5.719, 16.756], [9.701, 7.383, 17.032], [10.439, 2.445, 16.41], [5.44, 4.277, 16.981], [5.852, 6.881, 15.496], [10.188, 8.976, 19.153], [10.064, 2.342, 18.882], [1.042, 0.326, 19.119], [3.231, 0.114, 16.863], [5.818, 1.635, 16.33]]}, "structure_after_r2SCAN": {"cell_angstrom": [10.5, 10.5, 30.0], "elements": "Si Si O O Si O O Si O Si Si Si O O O O Si Si O O O O Si O O O O O Si O Si O O O O O Si O Si O Si O O O O O O O O O Si O Si Si Si Si O Si O O O O O Si Si O O O O O O Si O Hf O Hf O O O O O O O O O Hf O Hf Hf O O O O O O Hf Hf O Hf Hf O O O O O O Hf Hf O Hf Hf Hf O O Hf O Hf O O Hf O Hf O O Hf Hf O Hf O O O O O O Hf O O O O Hf O Hf O O O O Po O Po O O Po O O O Th Th O Th O Po O O O O Th O O", "tags": "011000010001101000101101010110100101011010111000000101110001111011010101222121111121211212211212111121122221112122212222222212112221112211221111111111111111111111111111", "positions_angstrom": [[4.136, 7.156, 6.473], [7.347, 9.742, 12.146], [7.421, 2.781, 11.273], [8.192, 3.64, 8.791], [0.783, 10.255, 6.125], [3.46, 0.611, 9.157], [5.888, 6.121, 8.692], [2.027, 7.233, 13.967], [10.328, 5.417, 8.07], [1.398, 2.364, 6.618], [1.23, 7.497, 6.044], [9.739, 5.188, 12.428], [7.089, 9.155, 13.637], [1.045, 3.868, 6.194], [2.605, 2.814, 10.224], [9.166, 0.664, 8.99], [3.33, 0.616, 7.55], [4.938, 7.411, 9.088], [1.634, 5.708, 14.494], [4.761, 0.127, 7.01], [9.78, 10.192, 14.406], [0.733, 4.596, 12.216], [5.347, 4.935, 7.67], [1.103, 0.731, 10.243], [4.253, 4.158, 8.579], [4.61, 8.389, 16.963], [7.31, 9.97, 7.226], [1.486, 6.593, 9.901], [9.455, 7.964, 11.24], [4.71, 5.647, 6.354], [8.545, 3.497, 10.372], [0.608, 2.029, 8.0], [0.932, 1.259, 5.49], [10.486, 9.172, 11.608], [3.703, 7.352, 8.032], [5.039, 3.287, 10.919], [5.804, 9.42, 7.294], [9.732, 6.832, 12.346], [3.668, 9.606, 17.383], [8.168, 1.87, 6.844], [10.462, 1.531, 9.389], [9.794, 10.191, 6.721], [4.415, 9.762, 13.649], [3.328, 0.695, 11.755], [4.12, 7.46, 10.495], [0.265, 6.257, 5.601], [1.03, 7.616, 7.674], [5.348, 8.243, 6.226], [2.071, 10.156, 7.143], [5.714, 8.797, 8.798], [7.937, 3.423, 7.218], [9.923, 2.615, 10.434], [8.584, 0.428, 7.468], [2.655, 1.207, 10.388], [3.817, 3.888, 10.117], [2.724, 6.655, 10.909], [6.418, 3.913, 7.041], [10.377, 4.962, 6.508], [2.784, 7.264, 5.616], [3.576, 7.297, 14.518], [2.274, 7.225, 12.337], [6.167, 4.213, 13.231], [9.042, 4.602, 13.733], [0.256, 6.779, 8.839], [6.07, 3.059, 12.149], [3.747, 9.93, 19.014], [2.973, 2.084, 6.92], [8.898, 4.908, 11.026], [0.846, 8.879, 5.274], [3.309, 5.146, 10.985], [8.918, 4.305, 6.263], [4.766, 0.338, 12.492], [4.155, 0.972, 24.386], [10.774, 7.969, 22.923], [6.641, 2.72, 22.623], [9.198, 5.941, 20.343], [6.638, 6.219, 22.63], [5.288, 8.002, 20.785], [7.783, 3.084, 18.278], [1.073, 2.562, 14.246], [1.135, 8.377, 14.587], [5.888, 10.142, 11.509], [1.389, 9.718, 22.63], [10.593, 4.329, 20.759], [1.387, 6.22, 22.636], [9.278, 9.759, 20.28], [0.708, 0.936, 16.598], [2.862, 2.72, 24.015], [6.552, 4.578, 18.933], [9.403, 4.468, 24.391], [9.364, 2.725, 22.427], [8.354, 0.924, 19.4], [2.057, 9.075, 17.234], [4.117, 2.727, 22.431], [8.005, 4.28, 20.481], [10.774, 4.469, 22.92], [4.233, 2.842, 20.404], [2.374, 3.042, 17.61], [1.484, 4.347, 19.048], [9.171, 2.657, 20.099], [6.639, 9.718, 22.628], [6.193, 10.384, 18.013], [10.487, 0.984, 20.755], [4.115, 9.717, 22.434], [4.152, 4.469, 24.389], [9.361, 6.218, 22.434], [2.86, 6.218, 24.02], [4.38, 2.576, 16.701], [5.038, 2.906, 18.591], [5.668, 9.818, 19.861], [2.86, 9.718, 24.018], [7.584, 1.143, 17.382], [9.403, 0.972, 24.381], [9.402, 7.969, 24.393], [8.11, 9.718, 24.016], [7.596, 8.933, 19.682], [10.778, 0.97, 22.914], [6.962, 4.468, 24.441], [4.112, 6.218, 22.433], [8.111, 2.72, 24.011], [4.152, 7.968, 24.388], [5.527, 0.97, 22.916], [6.964, 0.971, 24.441], [1.712, 4.468, 24.447], [0.978, 7.595, 18.648], [8.109, 6.218, 24.018], [10.492, 5.822, 18.832], [4.021, 6.465, 20.329], [1.714, 0.97, 24.441], [1.712, 7.971, 24.45], [6.961, 7.97, 24.443], [8.097, 5.816, 16.4], [5.409, 1.084, 20.776], [10.191, 7.826, 20.564], [5.524, 4.469, 22.916], [9.364, 9.715, 22.433], [5.449, 4.513, 20.742], [5.043, 6.114, 18.632], [1.39, 2.721, 22.628], [5.524, 7.967, 22.917], [2.415, 2.212, 20.174], [10.632, 9.452, 16.111], [7.725, 6.306, 18.995], [2.451, 7.547, 19.948], [7.93, 8.522, 11.252], [8.632, 9.96, 16.732], [5.418, 7.896, 13.586], [3.518, 3.836, 15.268], [2.3, 4.005, 13.541], [8.372, 0.499, 12.151], [2.182, 5.93, 17.788], [10.314, 0.368, 12.696], [5.462, 1.734, 12.926], [9.61, 7.513, 9.668], [8.876, 2.33, 15.899], [7.393, 4.136, 15.258], [7.702, 7.801, 17.203], [2.998, 4.652, 20.239], [4.033, 6.14, 16.579], [10.027, 7.789, 17.008], [10.792, 2.869, 16.25], [5.609, 4.503, 16.733], [6.118, 7.072, 15.24], [10.643, 9.585, 18.796], [10.546, 2.781, 18.588], [1.651, 0.808, 18.812], [3.64, 0.637, 16.78], [6.218, 2.014, 16.087]]}, "run_times": ["melt and quench of 2 cells with the learned potential PET-MAD, 64 runs (168 atoms): 4,283 to 6,099 s each on 4 vCPUs (AMD EPYC).", "r²SCAN relaxation, 128 runs (168 atoms): 510 to 3,477 s each on 16 vCPUs (AMD EPYC, Intel Xeon).", "HSE06 single point, 4 runs (168 atoms): 760 to 1,526 s each on 16 vCPUs (AMD EPYC, Intel Xeon)."]}